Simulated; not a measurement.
{"formula": "La4AgAu", "space_group": "P4/mcc", "property": "relaxed structure and formation energy", "method": {"name": "r²SCAN", "program": "our DFT code", "known_error": "On alloys and other crystals with few anions or none in our tests, it missed measured formation enthalpies by 0.05 eV per atom and volumes by 1.5% on average. Its competing phases and elements may have used any of our builds. Put on one zero, their energies agreed within 0.13 meV per atom in nine of ten, but about one magnetic run in fifty ended in another state."}, "notes": ["A learned potential took the relaxation's first steps, and DFT finished it. No distortion of lower symmetry was looked for, except any that an order of spins or orbitals brings, so the crystal may be unstable against one.", "The values with spin–orbit coupling rest on a further run, with no atom moved and the spins started along c. All the others leave it out. In our tests on six compounds, our DFT code and VASP differed by 0.01 eV per atom on average in the coupling's effect on the formation energy.", "The hull is built from a list of measured and predicted phases of these elements, in the same method. Most of those were relaxed by a learned potential and then loosely by DFT, which in a few left the potential's cell as it was.", "In our tests the cohesive energies of 22 transition metals missed by 0.4 eV per atom on average, and a compound carries its elements' errors in proportion.", "The states at the Fermi level are averaged over about 0.1 eV.", "The formation energy is relative to double hcp La, fcc Ag and fcc Au.", "Our list of phases has no other structure of this formula, so none was compared.", "r²SCAN can give a metal moments that are too large, or that the real one lacks, and can choose the wrong order."], "values": {"formation_energy_eV_per_atom": -0.375, "energy_above_hull_meV_per_atom": 31, "cohesive_energy_eV_per_atom": 4.04, "band_gap_eV": 0.0, "states_at_fermi_level_per_eV_per_atom": 0.78, "unenhanced_sommerfeld_coefficient_mJ_per_K2_per_mol_of_atoms": 1.83, "density_g_per_cm3": 7.51, "volume_Å3_per_atom": 31.72, "magnetic_order": "antiferromagnetic", "kind_of_order_is_decided_in_this_method": true, "net_moment_μB_per_formula_unit": 0.0, "formation_energy_with_spin_orbit_eV_per_atom": -0.386, "band_gap_with_spin_orbit_eV": 0.0, "states_at_fermi_level_with_spin_orbit_per_eV_per_atom": 0.79, "dimensions_of_bonding": 3, "is_polar": false, "nearest_neighbours_Å": {"La–Au": 3.22, "La–Ag": 3.28}, "neighbours": {"La": "2 Au at 3.22 Å, 2 Ag at 3.28 Å and 7 La at 3.67 to 3.98 Å", "Ag": "8 La at 3.28 Å and 2 Ag at 3.38 Å", "Au": "8 La at 3.22 Å and 2 Au at 3.38 Å"}, "lowest_mixture_of_other_formulas": [{"formula": "La2Ag", "space_group": "Pnma", "share_of_atoms": 0.5, "formation_energy_eV_per_atom": -0.181, "structure_is_by_analogy": true}, {"formula": "La2Au", "space_group": "Pnma", "share_of_atoms": 0.5, "formation_energy_eV_per_atom": -0.632, "structure_is_from": "the Materials Project"}], "energy_above_that_mixture_meV_per_atom": 31}, "structure": {"cell": {"a": 7.506, "c": 6.757}, "sites": [["La", "8m", 0.1767, 0.3311, 0], ["Ag", "2a", 0, 0, 0.25], ["Au", "2c", 0.5, 0.5, 0.25]], "relaxed_in": "r²SCAN", "before_relaxation": {"source": "a calculated one from the Alexandria database", "space_group": "P4/mcc", "cell": {"a": 7.539, "c": 6.559}, "sites": [["La", "8m", 0.1712, 0.3367, 0], ["Ag", "2a", 0, 0, 0.25], ["Au", "2c", 0.5, 0.5, 0.25]]}}, "run_times": {"relaxation_and_ground_state": ["The learned potential PET-MAD, first guess at the structure, which DFT may not use (12 atoms): 11 s on 4 vCPUs (AMD EPYC).", "Our DFT code, r²SCAN single point, 16 runs (12 atoms): from 24 s (96 k-points, light settings) to 9.2 min (96 k-points, spin-polarised, light settings) on 4 vCPUs (Intel Xeon), summing to 44 min.", "Our DFT code, r²SCAN single point, 27 runs (spin-polarised): from 25 s (12 atoms, 96 k-points, light settings) to 3.5 min (24 atoms, 75 k-points, light settings) on 16 vCPUs, summing to 28 min.", "Our DFT code, r²SCAN relaxation (12 atoms, 108 k-points, spin-polarised, 6 steps): 34 s on 16 vCPUs (AMD EPYC).", "Our DFT code, r²SCAN single point with band energies (24 atoms, 128 k-points, bands at 58 k-points, spin-polarised): 3.5 min on 16 vCPUs (AMD EPYC).", "Our DFT code, r²SCAN single point with density of states (24 atoms, 32 k-points, 256-point k-mesh for the density of states, spin-polarised): 72 s on 16 vCPUs (AMD EPYC).", "Our DFT code, r²SCAN+SOC single point with density of states (24 atoms, 32 k-points, 256-point k-mesh for the density of states): 11 min on 16 vCPUs (Intel Xeon).", "Together these used 15 vCPU-hours."]}}